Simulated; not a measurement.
{"material": "amorphous SiO₂/largely crystalline HfO₂ with an oxide layer of 50% Ga and 50% Yb", "family": "dipole layers between amorphous silica and largely crystalline hafnia", "design": {"dopant": "Ga", "codopant": "Yb", "share": 50}, "added_cations_1e14_per_cm2": {"Ga": 3.63, "Yb": 3.63}, "method": "Learned potentials made this structure. NEP89 quenched the two films, and PET-MAD relaxed them, and then, with every mass set to 25 u, melted the middle of the stack at 5000 K, held it at 3200 K for 4.5 ps, cooled it to 1400 K in 9 ps and then to 100 K, and relaxed it. r²SCAN in VASP at 420 eV (PAW, Γ point, dipole correction) then relaxed it for up to 12 steps, towards 0.12 eV/Å. Atoms tagged 0 stayed where the potentials put them, and those tagged 2 moved as one body. A threshold shift is the vacuum step of a blank, which is the same stack with a layer of HfO₂, less this stack's. The learned potential is poor for open 4f shells, so it melted Lu in place of Yb, and only the DFT relaxation tells the two apart. There Yb is trivalent, with its 4f electrons held in the core, so their levels are left out of the gap. Our DFT code has no PAW file of Eu, Gd or Yb with 4f in the core, so VASP calculated these cells. The undoped ones are our DFT code's.", "check_against_measurements": "This method missed its check: for six elements, differences between mean shifts were 0.32 V off, where 0.25 was allowed and predicting no change gives 0.44. That supports a large change's direction, and not its size. The other quantities are unchecked. No measured shift was compared for Ga. No measured shift was compared for Yb.", "limits": "There is no silicon channel, gate metal or fixed charge, and the layer was put at the interface by hand. The potentials have no explicit long-range electrostatics. PET-MAD's energies favour large dipoles more than r²SCAN's do, so it probably exaggerates differences between layers. The slab's free faces can set its gap. The melt's height is fixed by an assumed volume for each oxide, which the added thickness mostly repeats.", "note": "This is one small glass. Its step scatters from glass to glass by 0.6 to 1.2 V, depending on the layer, so only the mean of many is a prediction. A state's shares are of its weight inside VASP's PAW spheres, and another division would give other shares.", "zero_of_the_shifts": "The blank only adds HfO₂ to HfO₂, which should shift nothing, yet its vacuum step lies 0.26 ± 0.05 V from that of the stack with no layer, for an unknown cause. So the zero of these shifts is unsure by about that much, and those from the blank were mostly more negative than the measured ones.", "threshold_shift_of_all_cells_V": {"mean": 0.029, "standard_error": 0.077, "cells": 128, "mean_from_the_stack_with_no_layer": 0.294}, "r2SCAN": {"vacuum_step_hafnia_less_silica_eV": -1.477, "slab_gap_eV": 3.993, "highest_filled_state_shares": {"O": 0.97, "Si": 0.01, "Hf": 0.0, "Yb": 0.02, "Ga": 0.0}, "lowest_empty_state_shares": {"O": 0.22, "Si": 0.0, "Hf": 0.66, "Yb": 0.01, "Ga": 0.11}, "threshold_shift_V": 0.211, "largest_force_left_eV_per_angstrom": 0.116, "dopants": {"Ga": {"effective_coordination_number": 4.09, "oxygen_bond_angstrom": 1.875, "share_of_its_oxygens_on_Si": 0.33, "share_of_its_oxygens_on_Hf": 0.67}, "Yb": {"effective_coordination_number": 5.15, "oxygen_bond_angstrom": 2.224, "share_of_its_oxygens_on_Si": 0.62, "share_of_its_oxygens_on_Hf": 0.38}}, "Si_O_Si_bridges": 40, "oxygens_on_one_Si": 16, "O_O_bonds": 0}, "structure_from_the_learned_potentials": {"cell_angstrom": [10.5, 10.5, 29.0], "elements": "O O Si O O O O O O Si Si O Si Si Si O O O Si O O O Si O O O Si Si O O Si O O O Si O Si O O Si O O O O O Si O Si O Si Si O O Si Si Si O O O O O Si O O O O Si Si O O O O Hf O O Hf Hf O O Hf O O O Hf O O O O O O O O O Hf O O O Hf Hf O O Hf O Hf O O Hf O Hf O Hf O O O Hf O Hf Hf O O O O O Hf Hf O Hf Hf Hf Hf O O O O O O Hf O O O O Hf O O O O Yb Ga O O Yb Ga O O O Yb O Yb O O Ga O Ga O", "tags": "01111011100000101111101111100001011011100010001001100011011011101101010121122121111122211211222211222111122221212111122222112112111111221122222211111111111111111111", "positions_angstrom": [[4.499, 5.243, 8.11], [2.033, 2.733, 9.788], [7.792, 5.779, 10.116], [1.108, 0.954, 17.588], [2.875, 7.613, 11.872], [5.368, 9.921, 7.94], [10.342, 0.477, 13.08], [8.26, 1.747, 13.839], [1.632, 9.424, 15.968], [0.792, 3.009, 8.76], [7.914, 2.068, 6.486], [8.447, 5.785, 8.619], [2.76, 0.124, 5.746], [0.438, 2.083, 5.976], [2.91, 9.741, 14.942], [2.792, 8.955, 5.332], [0.216, 4.289, 18.196], [7.92, 2.22, 11.069], [0.107, 7.141, 13.763], [7.658, 7.144, 10.881], [3.707, 8.307, 14.875], [0.823, 3.657, 5.591], [4.051, 8.132, 10.897], [5.847, 1.054, 9.959], [8.178, 9.55, 13.918], [8.655, 4.738, 10.984], [0.533, 4.458, 12.737], [3.788, 9.513, 8.133], [1.086, 4.467, 8.042], [6.609, 2.054, 5.481], [2.963, 7.455, 6.163], [4.674, 6.918, 10.079], [4.731, 3.863, 5.856], [6.035, 1.043, 12.51], [4.865, 5.366, 9.663], [4.02, 1.155, 5.327], [2.745, 3.498, 11.052], [1.55, 6.912, 14.484], [5.033, 8.996, 11.869], [8.201, 5.135, 7.162], [9.337, 1.757, 5.733], [6.716, 5.608, 6.593], [10.15, 3.202, 12.243], [8.079, 3.522, 7.19], [2.84, 0.066, 7.365], [6.01, 0.874, 8.356], [6.385, 4.977, 9.919], [5.057, 2.26, 6.014], [9.622, 5.495, 6.392], [9.151, 3.228, 10.969], [7.0, 0.907, 11.151], [3.342, 8.028, 7.64], [1.396, 0.926, 5.286], [5.08, 5.308, 6.581], [0.909, 9.922, 12.53], [0.414, 10.346, 16.637], [7.493, 1.018, 7.677], [1.595, 10.338, 11.168], [3.201, 2.422, 12.179], [1.676, 6.366, 6.18], [3.995, 4.336, 10.507], [6.641, 1.872, 13.828], [9.928, 2.927, 9.588], [4.261, 6.503, 5.782], [3.626, 9.365, 9.795], [9.596, 7.021, 15.024], [0.707, 5.04, 6.529], [9.081, 0.343, 14.102], [0.707, 1.94, 7.558], [10.276, 5.887, 12.791], [5.08, 1.998, 7.626], [7.75, 10.039, 11.093], [9.024, 4.742, 22.175], [7.185, 10.281, 17.925], [6.654, 2.573, 18.235], [3.773, 2.155, 23.281], [7.273, 2.156, 23.283], [6.208, 4.951, 15.804], [5.522, 6.104, 23.656], [3.849, 6.046, 19.573], [4.482, 2.816, 16.501], [4.714, 6.354, 17.558], [0.222, 8.476, 12.855], [7.932, 6.177, 15.779], [0.269, 8.878, 21.899], [9.025, 3.299, 23.705], [3.772, 8.877, 21.896], [1.131, 4.151, 14.208], [9.125, 4.516, 16.221], [3.776, 6.156, 21.697], [2.79, 5.336, 16.04], [9.838, 0.392, 15.589], [7.267, 8.876, 21.898], [9.017, 9.99, 22.183], [7.27, 6.157, 21.697], [9.018, 0.856, 23.655], [1.444, 2.326, 19.704], [2.52, 2.579, 18.119], [5.52, 9.994, 22.186], [7.277, 3.627, 21.889], [2.022, 3.297, 23.699], [0.301, 0.735, 19.531], [5.585, 10.34, 20.097], [0.789, 4.878, 16.204], [8.985, 4.868, 19.961], [0.273, 6.158, 21.696], [5.525, 4.744, 22.174], [5.521, 0.859, 23.662], [0.269, 7.401, 23.286], [1.938, 10.068, 20.053], [3.771, 7.402, 23.285], [4.612, 9.346, 17.387], [9.017, 8.545, 23.71], [5.639, 5.031, 20.001], [8.77, 3.736, 18.162], [1.723, 3.105, 16.356], [0.227, 6.0, 19.363], [0.271, 2.154, 23.279], [2.02, 6.102, 23.652], [3.775, 3.626, 21.887], [2.021, 0.855, 23.652], [0.269, 0.907, 21.696], [0.861, 6.586, 17.514], [7.295, 0.95, 19.525], [7.267, 7.401, 23.286], [1.762, 4.612, 11.694], [5.212, 0.855, 16.775], [2.02, 9.989, 22.18], [7.303, 6.352, 19.697], [5.469, 4.255, 17.572], [7.461, 7.77, 17.003], [8.897, 10.154, 20.024], [3.706, 0.52, 15.441], [3.671, 4.211, 18.574], [3.778, 0.907, 21.698], [2.02, 8.545, 23.708], [3.801, 9.74, 19.359], [1.988, 5.402, 20.073], [7.268, 0.907, 21.699], [0.273, 3.627, 21.885], [5.518, 8.548, 23.714], [2.024, 4.741, 22.174], [9.021, 6.104, 23.654], [5.523, 3.301, 23.7], [5.874, 7.703, 19.49], [4.103, 5.406, 13.65], [3.583, 0.392, 11.653], [5.887, 5.115, 13.956], [5.945, 3.317, 13.668], [6.274, 1.121, 15.2], [7.164, 8.482, 12.368], [3.161, 6.978, 13.55], [2.35, 10.096, 13.459], [9.023, 7.395, 19.259], [3.079, 7.827, 18.95], [3.23, 3.612, 14.773], [7.066, 6.507, 13.93], [2.752, 7.321, 16.745], [3.808, 1.034, 18.376], [7.355, 5.23, 17.986], [5.738, 7.933, 17.641], [9.101, 1.977, 19.047], [8.537, 8.952, 18.274], [10.21, 9.509, 17.829]]}, "structure_after_r2SCAN": {"cell_angstrom": [10.5, 10.5, 29.0], "elements": "O O Si O O O O O O Si Si O Si Si Si O O O Si O O O Si O O O Si Si O O Si O O O Si O Si O O Si O O O O O Si O Si O Si Si O O Si Si Si O O O O O Si O O O O Si Si O O O O Hf O O Hf Hf O O Hf O O O Hf O O O O O O O O O Hf O O O Hf Hf O O Hf O Hf O O Hf O Hf O Hf O O O Hf O Hf Hf O O O O O Hf Hf O Hf Hf Hf Hf O O O O O O Hf O O O O Hf O O O O Yb Ga O O Yb Ga O O O Yb O Yb O O Ga O Ga O", "tags": "01111011100000101111101111100001011011100010001001100011011011101101010121122121111122211211222211222111122221212111122222112112111111221122222211111111111111111111", "positions_angstrom": [[4.499, 5.243, 8.11], [2.042, 2.757, 9.791], [7.781, 5.856, 10.105], [1.078, 1.185, 17.52], [2.832, 7.754, 11.861], [5.368, 9.921, 7.94], [10.282, 0.626, 12.951], [8.228, 1.908, 13.795], [1.615, 9.624, 15.955], [0.792, 3.009, 8.76], [7.914, 2.068, 6.486], [8.447, 5.785, 8.619], [2.76, 0.124, 5.746], [0.438, 2.083, 5.976], [2.867, 9.931, 14.89], [2.792, 8.955, 5.332], [0.107, 4.574, 18.147], [7.866, 2.336, 11.029], [0.041, 7.31, 13.697], [7.651, 7.245, 10.835], [3.661, 8.491, 14.844], [0.823, 3.657, 5.591], [4.036, 8.21, 10.89], [5.801, 1.102, 9.951], [8.147, 9.718, 13.888], [8.652, 4.831, 10.978], [0.468, 4.593, 12.702], [3.788, 9.513, 8.133], [1.086, 4.467, 8.042], [6.609, 2.054, 5.481], [2.963, 7.455, 6.163], [4.622, 6.975, 10.076], [4.731, 3.863, 5.856], [6.002, 1.169, 12.494], [4.841, 5.425, 9.664], [4.02, 1.155, 5.327], [2.709, 3.575, 11.05], [1.469, 7.113, 14.46], [5.041, 9.071, 11.842], [8.201, 5.135, 7.162], [9.337, 1.757, 5.733], [6.716, 5.608, 6.593], [10.094, 3.313, 12.259], [8.079, 3.522, 7.19], [2.84, 0.066, 7.365], [6.01, 0.874, 8.356], [6.362, 5.068, 9.955], [5.057, 2.26, 6.014], [9.622, 5.495, 6.392], [9.127, 3.313, 10.958], [6.963, 1.019, 11.137], [3.342, 8.028, 7.64], [1.396, 0.926, 5.286], [5.08, 5.308, 6.581], [0.868, 10.068, 12.444], [0.387, 10.569, 16.577], [7.493, 1.018, 7.677], [1.596, 10.474, 11.104], [3.162, 2.515, 12.195], [1.676, 6.366, 6.18], [3.964, 4.409, 10.519], [6.611, 2.05, 13.777], [9.933, 2.964, 9.604], [4.261, 6.503, 5.782], [3.61, 9.419, 9.782], [9.498, 7.209, 14.935], [0.707, 5.04, 6.529], [9.061, 0.512, 14.022], [0.707, 1.94, 7.558], [10.244, 6.042, 12.734], [5.08, 1.998, 7.626], [7.736, 10.163, 11.076], [8.925, 5.048, 22.076], [7.068, 10.578, 17.841], [6.56, 2.867, 18.227], [3.673, 2.462, 23.181], [7.173, 2.463, 23.183], [6.135, 5.158, 15.734], [5.422, 6.411, 23.556], [3.743, 6.282, 19.495], [4.398, 3.039, 16.466], [4.637, 6.586, 17.504], [0.169, 8.626, 12.766], [7.842, 6.401, 15.725], [0.169, 9.185, 21.8], [8.926, 3.606, 23.605], [3.673, 9.184, 21.796], [1.065, 4.343, 14.185], [9.054, 4.77, 16.177], [3.677, 6.463, 21.597], [2.714, 5.563, 15.977], [9.871, 0.597, 15.47], [7.167, 9.183, 21.798], [8.918, 10.297, 22.083], [7.171, 6.464, 21.597], [8.919, 1.163, 23.555], [1.355, 2.598, 19.611], [2.48, 2.806, 18.063], [5.421, 10.301, 22.086], [7.178, 3.934, 21.789], [1.922, 3.604, 23.599], [0.218, 1.023, 19.437], [5.492, 10.62, 20.018], [0.718, 5.109, 16.163], [8.88, 5.156, 19.89], [0.174, 6.465, 21.596], [5.426, 5.051, 22.074], [5.422, 1.166, 23.562], [0.17, 7.708, 23.186], [1.85, 10.342, 19.969], [3.672, 7.709, 23.186], [4.514, 9.576, 17.316], [8.917, 8.852, 23.61], [5.548, 5.334, 19.93], [8.685, 4.013, 18.111], [1.65, 3.355, 16.342], [0.14, 6.28, 19.278], [0.172, 2.461, 23.179], [1.921, 6.409, 23.552], [3.676, 3.933, 21.787], [1.921, 1.162, 23.552], [0.169, 1.214, 21.596], [0.803, 6.831, 17.449], [7.201, 1.237, 19.445], [7.168, 7.708, 23.187], [1.698, 4.69, 11.651], [5.132, 1.064, 16.714], [1.921, 10.296, 22.08], [7.219, 6.627, 19.601], [5.384, 4.498, 17.503], [7.389, 8.028, 16.906], [8.79, 10.435, 19.937], [3.667, 0.727, 15.347], [3.594, 4.45, 18.515], [3.679, 1.214, 21.598], [1.921, 8.852, 23.608], [3.717, 9.978, 19.297], [1.886, 5.666, 19.997], [7.169, 1.214, 21.599], [0.174, 3.934, 21.785], [5.418, 8.855, 23.614], [1.925, 5.048, 22.074], [8.922, 6.411, 23.554], [5.424, 3.608, 23.6], [5.836, 8.005, 19.397], [4.034, 5.552, 13.611], [3.57, 0.511, 11.584], [5.837, 5.285, 13.873], [5.958, 3.502, 13.564], [6.222, 1.368, 15.178], [7.172, 8.59, 12.332], [3.102, 7.136, 13.547], [2.276, 10.237, 13.413], [8.937, 7.659, 19.172], [3.006, 8.068, 18.898], [3.141, 3.806, 14.745], [6.986, 6.721, 13.881], [2.683, 7.544, 16.692], [3.741, 1.251, 18.306], [7.264, 5.498, 17.899], [5.659, 8.175, 17.548], [9.018, 2.242, 18.958], [8.426, 9.233, 18.198], [10.111, 9.789, 17.762]]}, "run_times": ["melt and quench of 2 cells with the learned potential PET-MAD, 64 runs (164 atoms): 2,583 to 5,877 s each on 4 vCPUs (AMD EPYC, Intel Xeon).", "r²SCAN relaxation in VASP, 128 runs (164 atoms): 961 to 6,635 s each on 16 vCPUs (AMD EPYC, Intel Xeon).", "HSE06 single point in VASP, 4 runs (164 atoms): 1,147 to 1,885 s each on 16 vCPUs (AMD EPYC, Intel Xeon)."]}